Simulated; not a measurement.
{"formula": "LaYRu2Si2", "space_group": "P4mm", "property": "relaxed structure and formation energy", "method": {"name": "r²SCAN", "program": "dft", "known_error": "On alloys and other crystals with few anions or none in our tests, it missed measured formation enthalpies by 0.05 eV per atom and volumes by 1.5% on average. Its competing phases and elements may have used any of our builds. Put on one zero, their energies agreed within 0.13 meV per atom in nine of ten, but about one magnetic run in fifty ended in another state."}, "notes": ["A learned potential took the relaxation's first steps, and DFT finished it. No distortion of lower symmetry was looked for, except any that an order of spins or orbitals brings, so the crystal may be unstable against one.", "The hull is built from a list of measured and predicted phases of these elements, in the same method. Most of those were relaxed by a learned potential and then loosely by DFT, which in a few left the potential's cell as it was.", "In our tests the cohesive energies of 22 transition metals missed by 0.4 eV per atom on average, and a compound carries its elements' errors in proportion.", "The states at the Fermi level are averaged over about 0.1 eV.", "A label such as Si1 counts that element's sites, in the structure's order.", "Our list of phases has no other structure of this formula, so none was compared."], "values": {"formation_energy_eV_per_atom": -0.855, "energy_above_hull_meV_per_atom": 11, "cohesive_energy_eV_per_atom": 5.85, "band_gap_eV": 0.0, "states_at_fermi_level_per_eV_per_atom": 0.74, "unenhanced_sommerfeld_coefficient_mJ_per_K2_per_mol_of_atoms": 1.74, "density_g_per_cm3": 6.58, "volume_Å3_per_atom": 20.45, "magnetic_order": "none", "dimensions_of_bonding": 3, "is_polar": true, "nearest_neighbours_Å": {"Ru–Si": 2.42, "Y–Ru": 2.93, "La–Ru": 3.12}, "neighbours": {"La": "4 Ru at 3.12 Å, 6 Si (4 at 3.18, 1 at 3.39 and 1 at 3.47 Å) and 4 Y at 3.92 Å", "Y": "4 Ru at 2.93 Å, 6 Si (4 at 3.11, 1 at 3.23 and 1 at 3.63 Å) and 4 La at 3.92 Å", "Ru": "4 Si (2 at 2.42 and 2 at 2.43 Å), 2 Y at 2.93 Å, 4 Ru at 2.99 Å and 2 La at 3.12 Å", "Si1": "4 Ru at 2.42 Å, 4 Y at 3.11 Å and 2 La at 3.39 and 3.47 Å", "Si2": "4 Ru at 2.43 Å, 4 La at 3.18 Å and 2 Y at 3.23 and 3.63 Å"}, "shortest_distances_of_other_pairs_Å": {"Si–Si": 3.82}, "lowest_mixture_of_other_formulas": [{"formula": "LaRuSi", "space_group": "P4/nmm", "share_of_atoms": 0.5, "formation_energy_eV_per_atom": -0.846, "structure_is_from": "the Materials Project"}, {"formula": "YRuSi", "space_group": "P4/nmm", "share_of_atoms": 0.5, "formation_energy_eV_per_atom": -0.886, "structure_is_by_analogy": true}], "energy_above_that_mixture_meV_per_atom": 11}, "structure": {"cell": {"a": 4.229, "c": 6.858}, "sites": [["La", "1a", 0, 0, 0], ["Y", "1b", 0.5, 0.5, 0.3693], ["Ru", "2c", 0.5, 0, 0.6651], ["Si", "1a", 0, 0, 0.4942], ["Si", "1b", 0.5, 0.5, 0.8403]], "relaxed_in": "r²SCAN", "before_relaxation": {"source": "a calculated one from the Open Quantum Materials Database", "space_group": "P4mm", "cell": {"a": 4.24, "c": 6.819}, "sites": [["La", "1a", 0, 0, 0], ["Y", "1b", 0.5, 0.5, 0.36], ["Ru", "2c", 0.5, 0, 0.6638], ["Si", "1a", 0, 0, 0.4884], ["Si", "1b", 0.5, 0.5, 0.8438]]}}, "notes_on_the_results": {"notes": ["The formation energy is relative to double hcp La, hcp Y (ferromagnetic in r²SCAN, unlike the real metal; the moments lower that metal by about 40 meV per Y atom), hcp Ru and diamond Si.", "No lower state came from starting with parallel spins."]}, "run_times": {"relaxation_and_ground_state": ["The learned potential PET-MAD, first guess at the structure, which DFT may not use (6 atoms): 11 s on 4 vCPUs (AMD EPYC).", "r²SCAN single point, 5 runs (6 atoms): from 7 s (294 k-points, light settings) to 16 s (720 k-points) on 4 vCPUs (AMD EPYC), summing to 58 s.", "r²SCAN relaxation (6 atoms, 288 k-points, 6 steps): 16 s on 4 vCPUs (AMD EPYC).", "r²SCAN single point with band energies (6 atoms, 384 k-points, bands at 186 k-points): 19 s on 4 vCPUs (AMD EPYC).", "Together these used 6.9 vCPU-minutes."]}}